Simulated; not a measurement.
{"formula": "MnTiO3", "space_group": "R-3", "property": "the electronic and static permittivities, Born charges and optical vibrations at Γ", "method": {"name": "the dielectric response, starting from the crystal as relaxed in r²SCANh", "program": "our DFT code", "run_in": "PBEsol+U", "as_run": ["Perturbation theory here doesn't take r²SCANh with spin, so the crystal was relaxed again in PBEsol+U, with a U of 3.9 eV on Mn. Its cell is then 0.9% larger, and its gap on the k-mesh is 2.59 eV."], "in_general": "Perturbation theory gives the electronic permittivity and Born charges, without dispersion corrections. Where it can't take the ground state's functional, the crystal is relaxed in another. Harmonic vibrations give the ions' part. Against measurements, r²SCAN's electronic permittivity was typically 5% off (HSE06's 2%), at worst 31% high or 66% low, and the top frequency 3%. Across 120 crystals, r²SCAN's static permittivity was typically 4% off below 20, and 21% above. Our DFT code gives the electrons' response and force constants. A repeat uses VASP. Our own scripts take slopes where VASP gives only forces or Berry phases, impose symmetry and sum rules, find the modes, and apply Gonze and Lee's formulas.", "caveats": ["In our tests on other crystals, without a U, PBEsol's electronic permittivity was typically 10% above measurement, and more at narrow gaps."]}, "notes": ["Our DFT code calculated the response to a field and the vibrations at Γ by perturbation theory in PBEsol+U, for the relaxed crystal, in its magnetic order."], "values": {"electronic_permittivity": 5.94, "static_permittivity": 23.2, "refractive_index": 2.437, "birefringence": 0.206, "lowest_optical_vibration_at_Γ_in_cm⁻¹": 160, "highest_vibration_at_Γ_without_the_longitudinal_shift_in_cm⁻¹": 669, "highest_vibration_at_Γ_with_the_longitudinal_shift_in_cm⁻¹": 730}, "structure": {"cell": {"a": 5.114, "c": 14.231}, "sites": [["Mn", "6c", 0, 0, 0.1413], ["Ti", "6c", 0, 0, 0.3529], ["O", "18f", 0.0144, 0.3768, 0.9226]], "relaxed_in": "r²SCANh", "starting_structure": "a measured one from the Crystallography Open Database"}, "notes_on_the_results": {"notes": ["Perturbation theory here doesn't take r²SCANh with spin, so the crystal was relaxed again in PBEsol+U, with a U of 3.9 eV on Mn. Its cell is then 0.9% larger, and its gap on the k-mesh is 2.59 eV. In our tests on other crystals, without a U, PBEsol's electronic permittivity was typically 10% above measurement, and more at narrow gaps.", "Electronic permittivity ε∞, with the ions held: 6.27 in the plane of a and b and 5.28 along c, with a mean of 5.94. Well below the gap and above the vibrations, the mean gives a refractive index of 2.437, and the birefringence is 0.206, with the lower index for a field along c.", "Born charges in e, as means over directions: Mn +2.67, Ti +4.98 (principal values +3.40, +5.76 and +5.76), O −2.55 (principal values −3.84, −2.45 and −1.36).", "Static permittivity, with the ions free and the cell held: 26.1 in the plane of a and b and 17.3 along c, with a mean of 23.2. Of the 17.2 that the ions add to the mean, 6.75 comes from the vibration at 276 cm⁻¹ (kinetic energy 72% O and 23% Ti), 3.01 from that at 215 cm⁻¹ (54% Mn and 42% O) and 2.35 from that at 394 cm⁻¹ (92% O). The lowest vibration that adds 0.1 or more is at 203 cm⁻¹ (57% Mn, 24% Ti and 19% O), and adds 2.01. The polar vibrations' mean frequency, weighted by what each adds and taken over inverse squares, is 274 cm⁻¹.", "Optical vibrations at Γ, without the longitudinal shift, run from 160 to 669 cm⁻¹, and number 27. The lowest one's kinetic energy is 89% Mn, and the highest one's 99% O. With the field that a long polar wave brings, the highest frequency in any direction is 730 cm⁻¹, and that vibration's kinetic energy is 69% O and 29% Ti."]}, "run_times": {"this_calculation": ["Our DFT code, PBEsol+U single point, 2 runs (10 atoms, spin-polarised): 5 s (98 k-points) and 26 s (432 k-points) on 4 vCPUs (AMD EPYC).", "Our DFT code, PBEsol+U relaxation (10 atoms, 98 k-points, spin-polarised, 7 steps): 24 s on 4 vCPUs (AMD EPYC).", "Our DFT code, PBEsol+U single point with band energies (10 atoms, 432 k-points, bands at 92 k-points, spin-polarised): 11 s on 16 vCPUs (AMD EPYC).", "Our DFT code, PBEsol+U single point with band energies, 2 runs (10 atoms, 432 k-points, spin-polarised): 25 s (bands at 37 k-points) and 27 s (bands at 52 k-points) on 4 vCPUs (AMD EPYC).", "Our DFT code, PBEsol+U DFPT Γ-point phonons, permittivity and Born charges with their ground state (10 atoms, 162 k-points, spin-polarised): 2.0 min on 16 vCPUs (AMD EPYC).", "Together these used 43 vCPU-minutes."]}}